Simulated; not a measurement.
{"formula": "Sr2ZnNi2(PO4)4", "space_group": "P1", "property": "electric field gradients and quadrupole couplings", "method": {"name": "r²SCAN+U (U = 2.4 eV on Ni)", "program": "our DFT code", "known_error": "In our tests on 74 crystals, none a known magnet or with a U, 83 quadrupole couplings lay typically 10% from the measured ones, but small ones can be far off, and in four salts with nearly degenerate d orbitals Fe's Mössbauer splittings were mostly 1.6 to 3 times too large."}, "notes": ["The gradients are for atoms at rest. Vzz is the tensor's principal value of largest size. A coupling is the size of eQVzz/h, for the isotope's tabulated quadrupole moment Q (Stone, IAEA, INDC(NDS)-0833, 2021). A site's number counts its element's sites in the structure's order.", "The gradients are those of the magnetic state, whose order, uneven filling of the orbitals or slight distortion can give a site a gradient or an asymmetry that the structure's symmetry forbids. Where it makes a site's atoms differ, the largest is given. An NQR line leaves out the hyperfine field of that order, which would split it.", "The remaining notes are on the crystal's structure and ground state.", "In our tests on oxides, the gap in r²SCAN with a U missed measured ones by 0.5 eV on average, and was about as often too wide as too narrow.", "r²SCAN+U can choose the wrong magnetic order, or give one to a crystal that really has none."], "caution": "Some of these results are doubtful; see the notes after them.", "structure": {"cell": {"a": 5.432, "b": 6.932, "c": 9.017, "alpha": 110.42, "beta": 101.4, "gamma": 99.3}, "sites": [["Sr", "1a", 0, 0, 0], ["Sr", "1a", 0.5218, 0.4134, 0.8957], ["Zn", "1a", 0.7513, 0.6895, 0.5511], ["Ni", "1a", 0.1102, 0.3541, 0.3917], ["Ni", "1a", 0.4034, 0.0619, 0.5004], ["P", "1a", 0.1761, 0.6293, 0.1868], ["P", "1a", 0.3444, 0.7808, 0.7078], ["P", "1a", 0.6059, 0.2302, 0.2466], ["P", "1a", 0.9134, 0.1874, 0.6429], ["O", "1a", 0.0343, 0.2138, 0.8176], ["O", "1a", 0.0662, 0.7315, 0.7227], ["O", "1a", 0.1125, 0.4066, 0.1944], ["O", "1a", 0.1437, 0.2605, 0.5744], ["O", "1a", 0.1705, 0.7919, 0.3567], ["O", "1a", 0.3673, 0.6122, 0.5391], ["O", "1a", 0.3787, 0.1557, 0.3101], ["O", "1a", 0.4285, 0.6672, 0.1446], ["O", "1a", 0.4163, 0.0004, 0.7032], ["O", "1a", 0.5009, 0.195, 0.069], ["O", "1a", 0.5424, 0.7583, 0.8413], ["O", "1a", 0.7113, 0.3183, 0.6373], ["O", "1a", 0.7627, 0.957, 0.5241], ["O", "1a", 0.765, 0.4581, 0.365], ["O", "1a", 0.8298, 0.1129, 0.2611], ["O", "1a", 0.9599, 0.6588, 0.0655]], "relaxed_in": "r²SCAN+U (U = 2.4 eV on Ni)", "starting_structure": "a calculated one from the Materials Project"}, "values": {"sites": {"Sr1": {"Vzz_1e21_V_per_m2": 6.08, "asymmetry": 0.7, "isotope": "87Sr", "quadrupole_coupling_size_MHz": 44.8, "highest_NQR_line_MHz": 7.16}, "Sr2": {"Vzz_1e21_V_per_m2": 6.52, "asymmetry": 0.54, "isotope": "87Sr", "quadrupole_coupling_size_MHz": 48.1, "highest_NQR_line_MHz": 7.82}, "Zn": {"Vzz_1e21_V_per_m2": 6.02, "asymmetry": 0.4, "Vzz_axis": "at 57° to its shortest bond (to O)", "isotope": "67Zn", "quadrupole_coupling_size_MHz": 17.7, "highest_NQR_line_MHz": 5.17}, "Ni1": {"Vzz_1e21_V_per_m2": -2.32, "asymmetry": 0.8, "isotope": "61Ni", "quadrupole_coupling_size_MHz": 9.09, "highest_NQR_line_MHz": 5.0}, "Ni2": {"Vzz_1e21_V_per_m2": 7.49, "asymmetry": 0.04, "isotope": "61Ni", "quadrupole_coupling_size_MHz": 29.3, "highest_NQR_line_MHz": 14.7}, "P1": {"Vzz_1e21_V_per_m2": -2.93, "asymmetry": 0.98}, "P2": {"Vzz_1e21_V_per_m2": 3.79, "asymmetry": 0.56}, "P3": {"Vzz_1e21_V_per_m2": -3.22, "asymmetry": 0.83}, "P4": {"Vzz_1e21_V_per_m2": 2.44, "asymmetry": 0.95}, "O1": {"Vzz_1e21_V_per_m2": 7.75, "asymmetry": 0.3, "isotope": "17O", "quadrupole_coupling_size_MHz": 4.8, "highest_NQR_line_MHz": 1.41}, "O2": {"Vzz_1e21_V_per_m2": 9.26, "asymmetry": 0.6, "isotope": "17O", "quadrupole_coupling_size_MHz": 5.73, "highest_NQR_line_MHz": 1.62}, "O3": {"Vzz_1e21_V_per_m2": 10.2, "asymmetry": 0.9, "isotope": "17O", "quadrupole_coupling_size_MHz": 6.33, "highest_NQR_line_MHz": 1.7}, "O4": {"Vzz_1e21_V_per_m2": 9.02, "asymmetry": 0.99, "isotope": "17O", "quadrupole_coupling_size_MHz": 5.58, "highest_NQR_line_MHz": 1.48}, "O5": {"Vzz_1e21_V_per_m2": -11.0, "asymmetry": 0.29, "isotope": "17O", "quadrupole_coupling_size_MHz": 6.79, "highest_NQR_line_MHz": 2.01}, "O6": {"Vzz_1e21_V_per_m2": -11.0, "asymmetry": 0.65, "isotope": "17O", "quadrupole_coupling_size_MHz": 6.83, "highest_NQR_line_MHz": 1.91}, "O7": {"Vzz_1e21_V_per_m2": 8.83, "asymmetry": 0.49, "isotope": "17O", "quadrupole_coupling_size_MHz": 5.47, "highest_NQR_line_MHz": 1.57}, "O8": {"Vzz_1e21_V_per_m2": 5.49, "asymmetry": 0.99, "isotope": "17O", "quadrupole_coupling_size_MHz": 3.4, "highest_NQR_line_MHz": 0.9}, "O9": {"Vzz_1e21_V_per_m2": 9.14, "asymmetry": 0.48, "isotope": "17O", "quadrupole_coupling_size_MHz": 5.66, "highest_NQR_line_MHz": 1.63}, "O10": {"Vzz_1e21_V_per_m2": 7.58, "asymmetry": 0.21, "isotope": "17O", "quadrupole_coupling_size_MHz": 4.69, "highest_NQR_line_MHz": 1.39}, "O11": {"Vzz_1e21_V_per_m2": 7.8, "asymmetry": 0.23, "isotope": "17O", "quadrupole_coupling_size_MHz": 4.83, "highest_NQR_line_MHz": 1.43}, "O12": {"Vzz_1e21_V_per_m2": 7.69, "asymmetry": 0.47, "isotope": "17O", "quadrupole_coupling_size_MHz": 4.76, "highest_NQR_line_MHz": 1.37}, "O13": {"Vzz_1e21_V_per_m2": 8.66, "asymmetry": 0.85, "isotope": "17O", "quadrupole_coupling_size_MHz": 5.36, "highest_NQR_line_MHz": 1.45}, "O14": {"Vzz_1e21_V_per_m2": 8.75, "asymmetry": 0.95, "isotope": "17O", "quadrupole_coupling_size_MHz": 5.42, "highest_NQR_line_MHz": 1.44}, "O15": {"Vzz_1e21_V_per_m2": -11.2, "asymmetry": 0.77, "isotope": "17O", "quadrupole_coupling_size_MHz": 6.96, "highest_NQR_line_MHz": 1.91}, "O16": {"Vzz_1e21_V_per_m2": -7.54, "asymmetry": 0.37, "isotope": "17O", "quadrupole_coupling_size_MHz": 4.67, "highest_NQR_line_MHz": 1.36}}}, "ground_state": {"method": "r²SCAN+U", "program": "our DFT code", "energy_above_hull_meV_per_atom": 92, "magnetic_order": "ferrimagnetic", "kind_of_order_is_decided_in_this_method": false}, "notes_on_the_results": {"notes": ["The gradient at Ni1 and Ni2 is less sure than the known error says. In our repeats of gradients over 0.3 × 10²¹ V/m² that passed our other checks, our DFT code's and VASP's sizes differed by over a quarter at 17 of 48 sites of Ni and 12 of 44 of Ir, against 4% of all others.", "Where the asymmetry is near 1, Vzz's sign and axis say little.", "The remaining notes are on the crystal's structure and ground state.", "Started from a learned potential's guess instead, DFT relaxes the crystal into another form, with space group P1 and 12.15 Å³ per atom, which is 6 meV per atom lower, and which the energy above the hull doesn't count.", "The magnetic order is undecided, since the lowest states are too close to rank with confidence.", "The electrons with a U may settle in several states, and this is the lowest that a search found in this cell."]}, "run_times": {"this_property": ["Our DFT code, r²SCAN+U single point with electric field gradients (25 atoms, 140 k-points, spin-polarised): 2.2 min on 16 vCPUs (AMD EPYC)."]}}